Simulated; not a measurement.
{"formula": "Cs2Np2O7", "space_group": "C2/m", "property": "effective masses", "method": {"name": "r²SCAN without spin–orbit coupling or phonons, as the bare bands' conductivity masses, averaged over each edge's carriers at 300 K", "program": "The DFT code and BoltzTraP2 26.3.1"}, "notes": ["A carrier's mass is the harmonic mean over directions.", "The distance to the next band is the least at one k-point, among the states within 0.1 eV of the edge.", "The moments are held in their order, which a real crystal may have lost at 300 K. Another order, even of nearly the same energy, can halve or double a heavy mass.", "Values are capped at 50 mₑ. A heavier mass is only rough, and the interpolation's noise can make it far too light.", "In reality an actinide's 5f bands are much changed by spin–orbit coupling and by correlation, which are left out, so the figures for any edge that is made of them are only a rough guide.", "Coordinates of k are in the reciprocal axes of the conventional cell.", "The remaining notes are on the crystal's structure and ground state.", "A partly filled 5f shell has several states in r²SCAN, and a calculation can end in one that is up to 0.1 eV per atom above the lowest, with another gap and another ranking of the magnetic orders.", "The ground state's moments on neptunium are the spins alone, without the orbital moments that spin–orbit coupling brings. The real moments on neptunium, and their order, may be quite different, or they may vanish.", "r²SCAN puts the filled 5f levels of neptunium too high and the empty ones too low, so the real gap may be much wider than r²SCAN's, as it was by 1.5 to 2 eV in our tests of three dioxides.", "With spin–orbit coupling a gap in r²SCAN is usually too narrow, so it needn't be nearer the real one than the gap without.", "r²SCAN can choose the wrong magnetic order, or give one to a crystal that really has none."], "caution": "Some of these results are doubtful; see the notes after them.", "values": {"electron_mass_mₑ": 3.7, "electron_masses_by_direction_mₑ": {"along a": 1.9, "along b": 3.8, "normal to the ab plane": "over 50"}, "electron_density_of_states_mass_mₑ": 7.1, "effective_density_of_conduction_states_at_300_K_per_cm3": 4.7e+20, "conduction_bottom_at": "zone-boundary point k = (0, 0, 0.5)", "distance_to_the_next_conduction_band_of_its_spin_eV": 0.13, "hole_mass_mₑ": 21, "hole_masses_by_direction_mₑ": {"along b": 7.1, "at 3° from c": "over 50", "at 3° from the normal to the bc plane": "over 50"}, "hole_density_of_states_mass_mₑ": 19, "effective_density_of_valence_states_at_300_K_per_cm3": 2.1e+21, "valence_top_at": "zone-boundary point k = (0.5, 0.5, −0.5)", "distance_to_the_next_valence_band_of_its_spin_eV": 0.51}, "structure": {"cell": {"a": 14.313, "b": 4.373, "c": 7.454, "beta": 113.56}, "sites": [["Cs", "4i", 0.4006, 0, 0.5974], ["Np", "4i", 0.1489, 0, 0.9913], ["O", "2a", 0, 0, 0], ["O", "4i", 0.0927, 0, 0.724], ["O", "4i", 0.2033, 0, 0.2584], ["O", "4i", 0.3106, 0, 0.0031]], "relaxed_in": "r²SCAN", "starting_structure": "a guess, made by putting other elements into another crystal's structure, and relaxing or resizing it with learned potentials"}, "ground_state": {"method": "r²SCAN", "program": "dft", "energy_above_hull_meV_per_atom": 0, "magnetic_order": "antiferromagnetic"}, "notes_on_the_results": {"notes": ["Electrons, whose edge lies at the zone-boundary point k = (0, 0, 0.5): 1.85 mₑ along a, 3.81 along b and 25000 normal to the ab plane, with a harmonic mean of 3.74. Their density-of-states mass, with all bands and valleys, is 7.06 mₑ. At the edge's own wavevector, the next band of its spin lies 0.13 eV higher. Among the states within 0.1 eV of the edge, that vertical distance is no smaller.", "Holes, whose edge lies at the zone-boundary point k = (0.5, 0.5, −0.5): 7.07 mₑ along b, 1100 at 3° from c and 7900 at 3° from the normal to the bc plane, with a harmonic mean of 21.0. Their density-of-states mass, with all bands and valleys, is 19.3 mₑ. At the edge's own wavevector, the next band of its spin lies 1.05 eV lower. Among the states within 0.1 eV of the edge, that vertical distance falls to about 0.51 eV.", "HSE06 puts the conduction bottom at Γ, so the electrons' masses may differ from these.", "HSE06 puts the valence top at Γ, so the holes' masses may differ from these.", "The gap of these bands, 1.05 eV, is well under HSE06's, 3.16, so their edges may be other states than the real ones, or have other shapes."], "on_the_method": {"known_error": "We have no test on magnets or on bands as narrow as its electrons' and holes', whose masses depend strongly on the functional, and whose real carriers often hop as small polarons."}}, "run_times": {"this_property": ["r²SCAN single point with band energies, 5 runs (11 atoms, 200 k-points, spin-polarised): from 54 s (bands at 320 k-points) to 2.6 min (bands at 298 k-points) on 16 vCPUs, summing to 7.9 min.", "BoltzTraP2, band interpolation and Boltzmann transport (11 atoms, 6 bands, 338 irreducible k-points): 4 s on 4 vCPUs (AMD EPYC).", "Together these used 2.1 vCPU-hours."]}}